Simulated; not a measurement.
{"fragment": "Co(acac)", "formula": "CoC5H7O2", "abbreviations": {"acac": "acetylacetonate, C5H7O2"}, "face": "Co(0001)", "about": "Part of a network of reactions for the thermal atomic layer deposition of Co on itself. The slab was cut from the crystal at rev-vdW-DF2's lattice (a = 2.478, c = 4.003 Å), and is 6.0 Å thick, with its lowest 50% of atoms held. It's a magnet in rev-vdW-DF2, with up to 1.7 μB on an atom, and the learned potentials that proposed its structures take no spin. In rev-vdW-DF2's tests of this slab with Cl, CO and an adatom, a finer k-mesh than the energies' moved an energy of adsorption by up to 0.02 eV (1.2%), a wider cell (where the site was the same) by 0.01 eV (0.7%), and more held layers by 0.02 eV (0.9%), where the percentages are of those energies' mean size. r²SCAN+rVV10 makes the clean slab a stronger magnet than rev-vdW-DF2 does (1.80 μB an atom against 1.67), and can stand apart on it: counted from CH₄ and H₂, it puts a C atom 0.67 eV higher, against at most 0.13 on the pure metals without spin.", "method": "Plane-wave PAW DFT. rev-vdW-DF2 made the structures and vibrations, from starts that learned potentials proposed, and r²SCAN+rVV10, optB88-vdW and RPBE are single points on those structures. optB88-vdW is close kin to rev-vdW-DF2, so their agreement shows little, and RPBE has no dispersion, so it binds large fragments too weakly. A star marks what is adsorbed. Each fragment is alone in its cell on a clean face, where a film that grows is crowded and rough. Energies are electronic, with no zero-point energy unless they say so. The slab is Co64, with its lowest 32 atoms held, in a cell of 0.85 nm² by 25 Å, with a dipole correction. Its k-mesh is 2×2 shifted for structures and 3×3 shifted for energies, which are extrapolated from a Gaussian smearing of 0.2 eV. Each energy had a search for lower electronic states. rev-vdW-DF2's also tested for a magnet, and the other methods have spin only where it found one. Free molecules and solids were relaxed in rev-vdW-DF2 too, in cells and meshes of their own, and each method has one cutoff for them and the slab. Atoms count as bonded within 1.22 times the sum of their covalent radii plus 0.1 Å, and hollows of different stacking aren't told apart. Wavenumbers are with the slab held still, so by the reduced mass the stretch of a bond to one of its atoms is too low, by up to about half where that atom is much the lighter.", "search": "The learned potential PET-MAD relaxed 112 starts, which were made by docking it at random sites. It then tried 96 changes to the lowest. Another learned potential relaxed 144 more starts. DFT relaxed 6 of the proposed structures. Its state came from none of those searches' starts, but from a second search or a saddle's descent.", "known_errors": ["Against 9 binding energies of H, O and small molecules on Ru, Rh and Ir, derived from measurements, the mean absolute error was 0.33 eV (29% of the mean size) in rev-vdW-DF2, 0.49 (43%) in r²SCAN+rVV10, 0.33 (29%) in optB88-vdW and 0.29 (25%) in RPBE. In rev-vdW-DF2, all of them were too strong. RPBE's error is mostly that of NH₃ and two alkanes, which it binds too weakly or not at all. In rev-vdW-DF2, 7 differences between them of over 0.2 eV (0.61 on average) were 25% off, and 100% had the right sign. So rev-vdW-DF2 missed our pass mark (0.2 eV and 25%, with differences under 50% off and 85% right in sign). Trends between faces are barely tested. No measured case had a halogen, a precursor or a large ligand, or was on Mo or a compound.", "In all 26 whole reactions that were checked against tabulated enthalpies (of metal halides, carbonyls and RuO₄), all four methods put the way from the gaseous precursor to the film too far uphill, by a mean 1.6 to 1.9 eV a molecule (47% to 57% of the mean size). Their spread doesn't show this error, and how it's shared among the steps is unknown.", "A random 75 early fragments were searched again, about three times as hard and from another seed. In rev-vdW-DF2 that found a state over 0.1 eV lower (3% of a mean formation energy) in 6 of them, by at most 0.8 eV. The larger ones among them had had about 50 to 65 starts on PET-MAD, where later ones have 112."], "first_starts_that_became_something_else_on_PET-MAD": {"Co(CH3C(O)CC(CH3)O)* + H*": 10, "CoH(CH3C(O)CC(CH3)O)*": 4, "Co(CH3C(O)CC(CH2)O)* + 2 H*": 3, "Co(CH3C(C)O)(CH3CO)* + H*": 2, "others": 1}, "formation_energy_eV": {"reaction": "Co(solid) + 5 CH4(g) + 2 H2O(g) → Co(acac)* + 8.5 H2(g)", "rev-vdW-DF2": 4.95, "r²SCAN+rVV10": 5.34, "optB88-vdW": 4.81, "RPBE": 7.58, "range": "2.77 eV, 49% of their mean size (0.53 eV without RPBE)", "signs": "agree"}, "in_rev-vdW-DF2": {"bonded": "Co to 4 Co; C to 1 Co (×2); O to 2 Co; C to 3 Co", "bonds_to_the_slab_Å": {"Co1–Co(s)": [2.2, 2.22, 2.47, 2.76], "C6–Co(s)": [2.01], "O7–Co(s)": [1.99, 2.1], "C8–Co(s)": [2.23, 2.31, 2.35], "C10–Co(s)": [2.21]}, "own_bonds_Å": {"C2–C6": 1.5, "C6–O7": 1.36, "C6–C8": 1.47, "C8–C10": 1.47, "C10–C11": 1.51, "Co1–O15": 1.84, "C10–O15": 1.33}, "bader_charge_e": -0.73, "bader_charges_e": {"Co1": 0.36, "C2": 0.03, "C6": 0.46, "O7": -1.06, "C8": -0.21, "C10": 0.59, "C11": 0.02, "O15": -1.09}, "work_function_eV": {"clean": 5.21, "with_it": 4.39}, "d_band_centre_of_the_bonded_atoms_when_clean_eV": -1.39, "moment_of_the_cell_μB": {"clean": 106.89, "with_it": 107.4}, "largest_move_of_a_slab_atom_Å": 0.23, "wavenumbers_cm-1": "71 83 109 117 132 147 149 194 211 228 238 263 268 333 359 401 464 512 568 586 762 857 933 967 979 982 1018 1070 1162 1219 1257 1298 1341 1346 1402 1408 1417 1418 2638 2901 2914 2964 2978 3011 3081", "poses_and_their_eV_above_it_on_the_structures_mesh": [["Co to 4 Co; C to 1 Co (×2); O to 2 Co; C to 3 Co", 0.0], ["Co to 3 Co", 0.12], ["Co to 3 Co; C to 1 Co", 0.15], ["Co to 3 Co; C to 1 Co (×2); O to 2 Co; C to 2 Co", 0.18], ["Co to 3 Co; C to 1 Co (×2); O to 3 Co", 0.18], ["Co to 4 Co; C to 1 Co (×2); O to 1 Co (×2); C to 2 Co", 0.38]], "structure_Å": "Co1 0.00 0.00 1.67; C2 -2.93 -2.04 2.99; H3 -3.01 -3.10 2.69; H4 -1.88 -1.76 3.09; H5 -3.42 -1.92 3.97; C6 -3.65 -1.18 1.99; O7 -4.85 -1.70 1.59; C8 -3.49 0.27 1.86; H9 -4.48 0.82 1.92; C10 -2.38 1.05 2.42; C11 -2.67 2.40 3.02; H12 -2.89 2.25 4.10; H13 -1.79 3.05 2.95; H14 -3.54 2.89 2.56; O15 -1.30 0.45 2.90; Co(s) 0.43 1.28 -0.06; Co(s) 1.61 -0.97 0.07; Co(s) -2.05 1.16 0.23; Co(s) -0.86 -1.05 -0.08; Co(s) -3.25 -0.99 0.03; Co(s) -4.60 -3.13 0.07; Co(s) -5.88 -0.98 0.06; Co(s) -4.56 1.17 0.02"}, "run_times": ["a search for a fragment's poses with the learned potential PET-MAD (79 atoms): 1,106 s on 16 vCPUs (Intel Xeon).", "relaxations with a learned potential, and not DFT (79 atoms): 33 s on one shared H100.", "rev-vdW-DF2 relaxation of a slab, 7 runs (64 to 79 atoms): 82 to 1,283 s each on 16 vCPUs (Intel Xeon).", "rev-vdW-DF2 single point on a slab, with a search for lower electronic states, 3 runs (64 to 79 atoms): 125 to 726 s each on 16 vCPUs (AMD EPYC, Intel Xeon).", "r²SCAN+rVV10 single point on a slab, with a search for lower electronic states, 2 runs (64 to 79 atoms): 301 to 838 s each on 16 vCPUs (AMD EPYC, Intel Xeon).", "optB88-vdW single point on a slab, with a search for lower electronic states, 2 runs (64 to 79 atoms): 136 to 428 s each on 16 vCPUs (AMD EPYC, Intel Xeon).", "RPBE single point on a slab, with a search for lower electronic states, 2 runs (64 to 79 atoms): 103 to 135 s each on 16 vCPUs (AMD EPYC).", "rev-vdW-DF2 force constants of an adsorbate by finite differences in the DFT code, 3 runs (79 atoms): 577 to 749 s each on 16 vCPUs (AMD EPYC)."]}